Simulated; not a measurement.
{"formula": "Gd2Mo3O12", "space_group": "Pba2", "property": "a calculation that gave no result", "of": {"calculation": "the dielectric response"}, "method": {"name": "the dielectric response, for the crystal as relaxed in r²SCAN", "program": "dft"}, "notes": ["Perturbation theory here doesn't take r²SCAN with spin. So this calculation moves atoms for the vibrations and the Born charges, and takes the electronic permittivity from HSE06, or failing that from PBEsol. It also repeats the whole in PBEsol, for comparison.", "The remaining notes are on the crystal's structure and ground state.", "A real form can lie above another if it is made at high pressure or temperature. DFT can also misrank two forms, as r²SCAN puts rutile above anatase, and hcp Co above bcc.", "In a wide-gap oxide of Ti, V, Nb, Ta, Mo or W, the gap in r²SCAN is typically 0 to 15% below the measured edge of absorption, by our tests.", "r²SCAN can choose the wrong magnetic order, or give one to a crystal that really has none."], "caution": "The crystal's structure or ground state is in some doubt; see the notes after the results.", "structure": {"cell": {"a": 10.443, "b": 10.404, "c": 10.712}, "sites": [["Gd", "4c", 0.0049, 0.1889, 0], ["Gd", "4c", 0.1886, 0.4924, 0.4744], ["Mo", "4c", 0.0123, 0.2056, 0.3808], ["Mo", "4c", 0.2069, 0.5031, 0.0944], ["Mo", "4c", 0.2426, 0.7419, 0.7376], ["O", "4c", 0.0058, 0.6288, 0.4261], ["O", "4c", 0.0108, 0.1924, 0.2178], ["O", "4c", 0.117, 0.384, 0.0178], ["O", "4c", 0.125, 0.8165, 0.8308], ["O", "4c", 0.1282, 0.9934, 0.0464], ["O", "4c", 0.1121, 0.8859, 0.4461], ["O", "4c", 0.1442, 0.1696, 0.8371], ["O", "4c", 0.1544, 0.6587, 0.057], ["O", "4c", 0.1644, 0.1568, 0.4323], ["O", "4c", 0.1709, 0.623, 0.6439], ["O", "4c", 0.1822, 0.3548, 0.6393], ["O", "4c", 0.1959, 0.4775, 0.2559]], "relaxed_in": "r²SCAN", "starting_structure": "a measured one from the Crystallography Open Database"}, "ground_state": {"method": "r²SCAN", "program": "dft", "energy_above_hull_meV_per_atom": 9, "magnetic_order": "antiferromagnetic", "kind_of_order_is_decided_in_this_method": false}, "notes_on_the_results": {"notes": ["The electrons settled in another magnetic state.", "The remaining notes are on the crystal's structure and ground state.", "The crystal lies 9 meV per atom above another structure of this formula, a measured one (COD 4002087) in space group C2/c.", "The magnetic order is undecided, since the lowest states are too close to rank with confidence."]}, "run_times": {"this_calculation": ["r²SCAN finite-difference Γ-point phonons with their ground state (68 atoms, 3×3×3 k-mesh, spin-polarised): 21 min on one H100 GPU.", "r²SCAN single point with Berry-phase polarisation, 49 runs (68 atoms, 3×3×3 k-mesh, spin-polarised): 14 to 58 min each on 16 vCPUs, summing to 20 h.", "r²SCAN single point with Berry-phase polarisation, 32 runs (68 atoms, 3×3×3 k-mesh, spin-polarised): 85 s to 5.2 min each on one H100 GPU, summing to 55 min.", "r²SCAN single point with Berry-phase polarisation, with its SCF unconverged, 16 runs (68 atoms, 3×3×3 k-mesh, spin-polarised): 1.7 to 16 min each on one H100 GPU, summing to 3.9 h.", "r²SCAN single point with Berry-phase polarisation, with its SCF unconverged, 23 runs (68 atoms, 3×3×3 k-mesh, spin-polarised): 18 to 61 min each on 16 vCPUs, summing to 13 h.", "Together these used 533 vCPU-hours and 5.2 h of an H100."]}}